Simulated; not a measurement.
{"formula": "SrB2Br8", "space_group": "C2/c", "property": "effective masses", "method": {"name": "r²SCAN+rVV10 without spin–orbit coupling or phonons, as the bare bands' conductivity masses, averaged over each edge's carriers at 300 K", "program": "The DFT code and BoltzTraP2 26.3.1", "known_error": "We have no test on bands as narrow as its holes', whose masses depend strongly on the functional, and whose real carriers often hop as small polarons, while in our tests the electrons' masses of 12 semiconductors were 8% off HSE06's."}, "notes": ["A carrier's mass is the harmonic mean over directions.", "The distance to the next band is the least at one k-point, among the states within 0.1 eV of the edge.", "Values are capped at 50 mₑ. A heavier mass is only rough, and the interpolation's noise can make it far too light.", "Coordinates of k are in the reciprocal axes of the conventional cell.", "The remaining notes are on the crystal's structure and ground state.", "The gap of a halide in r²SCAN+rVV10 is typically 25 to 35% too narrow, by our tests."], "values": {"electron_mass_mₑ": 1.6, "electron_masses_by_direction_mₑ": {"at 10° from c": 1.2, "at 10° from the normal to the bc plane": 1.8, "along b": 1.9}, "electron_density_of_states_mass_mₑ": 2.2, "effective_density_of_conduction_states_at_300_K_per_cm3": 8.4e+19, "conduction_bottom_at": "near k = (1.06, 0, −0.25)", "distance_to_the_next_conduction_band_eV": 0.03, "hole_mass_mₑ": 12, "hole_masses_by_direction_mₑ": {"along b": 5.4, "at 11° from a": 25, "at 11° from the normal to the ab plane": "over 50"}, "hole_density_of_states_mass_mₑ": 16, "effective_density_of_valence_states_at_300_K_per_cm3": 1.5e+21, "valence_top_at": "near k = (0.17, 0.44, −0.25)", "distance_to_the_next_valence_band_eV": 0.0}, "structure": {"cell": {"a": 16.561, "b": 9.519, "c": 10.254, "beta": 126.76}, "sites": [["Sr", "4e", 0, 0.0359, 0.25], ["B", "8f", 0.1008, 0.2592, 0.0623], ["Br", "8f", 0.049, 0.1906, 0.5791], ["Br", "8f", 0.1102, 0.4442, -0.0099], ["Br", "8f", 0.1481, 0.2639, 0.2977], ["Br", "8f", 0.1855, 0.1135, 0.0489]], "relaxed_in": "r²SCAN+rVV10", "starting_structure": "a calculated one from the Alexandria database"}, "ground_state": {"method": "r²SCAN+rVV10", "program": "dft", "energy_above_hull_meV_per_atom": 28, "magnetic_order": "none"}, "notes_on_the_results": {"notes": ["Holes, whose edge lies at a point near k = (0.17, 0.44, −0.25): 5.39 mₑ along b, 24.6 at 11° from a and 55 at 11° from the normal to the ab plane, with a harmonic mean of 12.3. Their density-of-states mass, with all bands and valleys, is 15.5 mₑ. At the edge's own wavevector, the next band lies 0.03 eV lower. Among the states within 0.1 eV of the edge, that vertical distance falls to zero."]}, "run_times": {"this_property": ["r²SCAN+rVV10 single point with band energies, 6 runs (22 atoms, 16 k-points): from 8 s (bands at 12 k-points) to 66 s (bands at 320 k-points) on 16 vCPUs (Intel Xeon), summing to 3.5 min.", "r²SCAN+rVV10 single point with band energies (22 atoms, 16 k-points, bands at 2 k-points): 17 s on 4 vCPUs (Intel Xeon).", "BoltzTraP2, band interpolation and Boltzmann transport (22 atoms, 12 bands, 492 irreducible k-points): 24 s on 4 vCPUs (AMD EPYC).", "Together these used 59 vCPU-minutes."]}}